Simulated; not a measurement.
{"formula": "YTaPd6", "space_group": "P4/mmm", "property": "orbital make-up of the electronic states", "method": {"name": "r²SCAN, with Löwdin's projections of the states", "program": "our DFT code", "known_error": "In our tests on 61 crystals, our DFT code and VASP agreed within 0.05 eV on a centre and 1 point on a share nine times in ten, but another choice of orbitals often changes a share by 10 to 60% of itself, and typically moves a centre by 0.1 eV, or by 0.3 for an early metal's d and 0.7 for a metal's p."}, "notes": ["Our DFT code projects the states on free atoms' orbitals, made orthogonal by Löwdin's method, and our own script averages over energy, so counts and shares are approximate.", "A shell's centre is the mean energy of the middle 80% of its filled states, over all its element's atoms, and its marks are the means around their 10% and 90% points. Its count includes its share of the bonds, so a formally empty shell has one too.", "Energies are from the Fermi level, and states are counted down to −12 eV, or −17 for Y 4d and Ta 5d. A shell may have gaps between its marks, so its centre is a mean and needn't be a level. Weight in a distant band can pull a mark far out, and the centre too.", "Densities of states are of both spins, and are converged to about 5%, except beside narrow peaks and in dips. Those at the Fermi level are averaged over about 0.1 eV, so beside a steep edge they take in its tail.", "The rest of the states lies in shells that aren't named, such as most elements' outer s, or in no orbital, as between the atoms. Most metals' empty p shells aren't projected on, so their neighbours' counts and shares take in part of that weight.", "The d shell of Y is wide enough to take in part of the neighbours' states, so its weight in the filled states and at the Fermi level can be too high.", "These states are calculated without spin–orbit coupling, which would split Ta 5d."], "structure": {"cell": {"a": 4.007, "c": 8.039}, "sites": [["Y", "1a", 0, 0, 0], ["Ta", "1b", 0, 0, 0.5], ["Pd", "1c", 0.5, 0.5, 0], ["Pd", "1d", 0.5, 0.5, 0.5], ["Pd", "4i", 0, 0.5, 0.2664]], "relaxed_in": "r²SCAN", "starting_structure": "a calculated one from the Alexandria database"}, "values": {"filled_shells": {"Y 4d": {"electrons_per_atom": 2.0, "centre_eV": -3.78, "lower_mark_eV": -5.8, "upper_mark_eV": -1.5}, "Ta 5d": {"electrons_per_atom": 3.6, "centre_eV": -4.12, "lower_mark_eV": -6.2, "upper_mark_eV": -1.2}, "Pd 4d": {"electrons_per_atom": 9.3, "centre_eV": -4.03, "lower_mark_eV": -5.8, "upper_mark_eV": -2.2}}, "states_at_the_fermi_level_per_eV_per_atom": 0.33, "mean_states_per_eV_per_atom_in_ranges_from_the_fermi_level": {"−1.5 to 0 eV": 0.19, "−0.3 to 0 eV": 0.11, "0 to 0.3 eV": 0.92, "0 to 1.5 eV": 0.99}, "shares_at_the_fermi_level_percent": {"Ta 5d": 58, "Pd 4d": 25, "Y 4d": 2, "the rest": 15}, "states_at_the_fermi_level_per_eV_per_atom_of_its_element": {"Y 4d": 0.043, "Ta 5d": 1.52, "Pd 4d": 0.11}}, "ground_state": {"method": "r²SCAN", "program": "our DFT code", "energy_above_hull_meV_per_atom": 18, "magnetic_order": "none"}, "notes_on_the_results": {"notes": ["Within 1.5 eV of the Fermi level the density of states, per eV and atom and averaged over about 0.1 eV, is highest (1.45) at +0.70 eV. It stays above half of that from +0.08 to +1.43 eV. Within 1.5 eV of the Fermi level it is lowest (0.054) at −0.30 eV."]}, "run_times": {"this_property": ["Our DFT code, r²SCAN single point with density of states (8 atoms, 405 k-points, 2,048-point k-mesh for the density of states): 23 s on 4 vCPUs (AMD EPYC)."]}}